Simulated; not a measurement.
{"formula": "Mn2FeO4", "space_group": "C2/m", "property": "magnetic ground state among collinear orders", "method": {"name": "r²SCAN+U (U = 1.7 eV on Mn and 2.5 eV on Fe)", "program": "dft", "known_error": "On oxides and halides with a U in our tests, it told rightly whether a magnet has a net moment or is an antiferromagnet in 158 of 184, missed measured ordered moments by 0.3 μB on average, and gave an order to 10 of 11 that really have none. Its competing phases and elements may have used any of our builds. Put on one zero, their energies agreed within 0.13 meV per atom in nine of ten, but about one magnetic run in fifty ended in another state."}, "notes": ["The moments are spins alone, and a site's is that within a sphere whose radius is about 0.4 of its atom's shortest bond.", "A label such as Mn1 counts that element's sites, in the structure's order.", "The polarisation is averaged over about 0.1 eV."], "caution": "Some of these results are doubtful; see the notes after them.", "values": {"magnetic_order": "ferrimagnetic", "kind_of_order_is_decided_in_this_method": false, "net_moment_μB_per_formula_unit": 4.0, "magnetisation_T": 0.61, "site_moments_μB": {"Mn1": 4.03, "Mn2": 3.35, "Mn3": 3.76, "Fe": -3.71, "O1": -0.11, "O2": -0.09, "O3": -0.08}, "spin_polarisation_at_fermi_level_percent": 100, "whole_band_gap_of_the_insulating_spin_eV": 4.06, "list_of_orders": [{"order": "the ground state's order (spins opposed in none of the Mn3–Mn3 pairs at 2.93 Å, none of the Mn1–Mn2 pairs at 2.96 Å, none of the Mn1–Mn3 pairs at 3.03 Å and all of the Fe–Mn3 pairs at 3.44 Å)", "energy_meV_per_magnetic_atom": -253}, {"order": "spins opposed in none of the Mn3–Mn3 pairs at 2.93 Å, all of the Mn1–Mn2 pairs at 2.96 Å, none of the Mn1–Mn3 pairs at 3.03 Å and all of the Fe–Mn3 pairs at 3.44 Å", "energy_meV_per_magnetic_atom": -224}, {"order": "spins opposed in all of the Mn3–Mn3 pairs at 2.93 Å, none of the Mn1–Mn2 pairs at 2.96 Å, half of the Mn1–Mn3 pairs at 3.03 Å and half of the Fe–Mn3 pairs at 3.44 Å", "energy_meV_per_magnetic_atom": -213}, {"order": "parallel spins", "energy_meV_per_magnetic_atom": 0}]}, "measured": ["Measured on FeMn2O4 (spinel): saturation moment per atom 0.221 μB."], "structure": {"cell": {"a": 10.616, "b": 5.868, "c": 5.912, "beta": 123.25}, "sites": [["Mn", "2a", 0, 0, 0], ["Mn", "2c", 0, 0, 0.5], ["Mn", "4e", 0.25, 0.25, 0], ["Fe", "4i", 0.3744, 0, 0.6138], ["O", "4i", 0.2425, 0, 0.2281], ["O", "4i", 0.2537, 0, 0.7666], ["O", "8j", 0.0016, 0.2349, 0.7336]], "relaxed_in": "r²SCAN+U (U = 1.7 eV on Mn and 2.5 eV on Fe)", "starting_structure": "a calculated one from the Materials Project"}, "ground_state": {"method": "r²SCAN+U", "program": "dft", "energy_above_hull_meV_per_atom": 37}, "notes_on_the_results": {"notes": ["By their coarse meshes of k-points, the list's energies can be several meV off.", "The crystal's relaxation began in space group Cm with 14 atoms in the primitive cell, and ended within 0.03 Å of the higher symmetry of space group C2/m.", "Another structure of this formula, one from the Materials Project in space group Imma, lies 18 meV per atom below the crystal.", "Spins are parallel out to 3.05 Å, and opposed in all of the Fe–Mn3 pairs at 3.44 Å and in all of the Fe–Mn2 pairs at 3.44 Å.", "This is the lowest state found from 57 collinear starts. The list's distances and energies, per Mn or Fe atom, are from rougher runs with fewer k-points, on one structure close to the final one. With the two compared states relaxed and with the full k-points, this state lies 202 meV per Mn or Fe atom below parallel spins. The list leaves out further states, from −198 up.", "The electrons with a U may settle in several states, and this is the lowest that a search found in this cell.", "It is a half-metal, with its gap in the minority spin.", "The crystal comes out as a metal with its U, which suits insulators: a U favours moments, and an order of charges or orbitals that would open a gap can be missed."]}}